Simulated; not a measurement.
{"formula": "Rb5ThO5", "space_group": "C2/m", "property": "orbital make-up of the electronic states", "method": {"name": "r²SCAN, with Löwdin's projections of the states", "program": "our DFT code", "known_error": "In our tests on 61 crystals, our DFT code and VASP agreed within 0.05 eV on a centre and 1 point on a share nine times in ten, but another choice of orbitals often changes a share by 10 to 60% of itself, and typically moves a centre by 0.1 eV, or by 0.3 for an early metal's d and 0.7 for a metal's p."}, "notes": ["Our DFT code projects the states on free atoms' orbitals, made orthogonal by Löwdin's method, and our own script averages over energy, so counts and shares are approximate.", "A shell's centre is the mean energy of the middle 80% of its filled states, over all its element's atoms, and its marks are the means around their 10% and 90% points. Its count includes its share of the bonds, so a formally empty shell has one too.", "What a shell has below the lowest energy that is counted, as in the 2s bands of N, O and F, is left out, so its count can be short.", "Energies are from the Fermi level, and states are counted down to −12 eV, or −17 for Rb 4p. A shell may have gaps between its marks, so its centre is a mean and needn't be a level. Weight in a distant band can pull a mark far out, and the centre too.", "Densities of states are of both spins, and are converged to about 5%, except beside narrow peaks and in dips. Those at the Fermi level are averaged over about 0.1 eV, so beside a steep edge they take in its tail.", "The empty d shell of Rb isn't projected on, though those of Ca, Sr and Ba are. So the other atoms' figures take in part of that weight, and can read up to about a fifth higher than they would beside one of those three.", "The rest of the states lies in shells that aren't named, such as most elements' outer s, or in no orbital, as between the atoms. Most metals' empty p shells aren't projected on, so their neighbours' counts and shares take in part of that weight.", "The d shell of Th is wide enough to take in part of the neighbours' states, so its weight in the filled states and at the Fermi level can be too high.", "The f shell of Th is empty in the free atom, so its count is mixed in from other states, and its weight in the filled states and at the Fermi level depends much on the projection.", "These states are calculated without spin–orbit coupling, which would split Rb 4p, Th 5f and Th 6d.", "The remaining notes are on the crystal's structure and ground state.", "r²SCAN can give a metal moments that are too large, or that the real one lacks, and can choose the wrong order."], "caution": "The crystal's structure or ground state is in some doubt; see the notes after the results.", "structure": {"cell": {"a": 12.953, "b": 5.302, "c": 7.747, "beta": 110.7}, "sites": [["Rb", "2a", 0, 0, 0], ["Rb", "4i", 0.3034, 0, 0.1888], ["Rb", "4i", 0.3289, 0, 0.6642], ["Th", "2c", 0, 0, 0.5], ["O", "2d", 0, 0.5, 0.5], ["O", "4i", 0.128, 0, 0.3685], ["O", "4i", 0.1316, 0, 0.7841]], "relaxed_in": "r²SCAN", "starting_structure": "a calculated one from the Alexandria database"}, "values": {"filled_shells": {"Rb 4p": {"electrons_per_atom": 5.9, "centre_eV": -10.5, "lower_mark_eV": -11.1, "upper_mark_eV": -10.0}, "Th 6d": {"electrons_per_atom": 1.6, "centre_eV": -1.8, "lower_mark_eV": -3.6, "upper_mark_eV": -1.2}, "Th 5f": {"electrons_per_atom": 0.7, "centre_eV": -0.97, "lower_mark_eV": -1.5, "upper_mark_eV": -0.3}, "O 2p": {"electrons_per_atom": 5.0, "centre_eV": -1.15, "lower_mark_eV": -2.2, "upper_mark_eV": -0.3}}, "states_at_the_fermi_level_per_eV_per_atom": 0.75, "mean_states_per_eV_per_atom_in_ranges_from_the_fermi_level": {"−1.5 to 0 eV": 1.21, "−0.3 to 0 eV": 0.71, "0 to 0.3 eV": 0.31, "0 to 1.5 eV": 0.062}, "shares_at_the_fermi_level_percent": {"O 2p": 84, "Th 5f": 5, "the rest": 11}, "states_at_the_fermi_level_per_eV_per_atom_of_its_element": {"Th 6d": 0.024, "Th 5f": 0.41, "O 2p": 1.38}}, "ground_state": {"method": "r²SCAN", "program": "our DFT code", "energy_above_hull_meV_per_atom": 78, "magnetic_order": "ferromagnetic", "kind_of_order_is_decided_in_this_method": false}, "notes_on_the_results": {"notes": ["Within 1.5 eV of the Fermi level the density of states, per eV and atom and averaged over about 0.1 eV, is highest (1.64) at −1.25 eV. It stays above half of that from −1.83 to −0.23 eV, which reaches beyond those 1.5 eV. Within 1.5 eV of the Fermi level it is lowest (0.000) at +1.15 eV.", "The remaining notes are on the crystal's structure and ground state.", "The magnetic order is undecided, since the lowest states are too close to rank with confidence.", "The ground state's Fermi level lies about 0.2 eV below a gap of about 1.9 eV, with 1 hole between them for every 11 atoms. The crystal's carriers and moments are those of holes in its anions' p bands. A functional without exact exchange spreads such holes too far, and so can a hybrid on the same symmetric structure. A real crystal would probably trap them, on single anions or in bonds between two, and not be a magnetic metal."]}, "run_times": {"this_property": ["Our DFT code, r²SCAN single point with density of states (11 atoms, 245 k-points, 1,764-point k-mesh for the density of states, spin-polarised): 2.5 min on 16 vCPUs (Intel Xeon)."]}}